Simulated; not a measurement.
{"formula": "RaSiN2", "space_group": "Cmce", "property": "spin–orbit splittings at the band edges", "method": {"name": "r²SCAN with spin–orbit coupling", "program": "dft", "known_error": "In our tests on 11 semiconductors with no atom heavier than tellurium, r²SCAN's split-off energies were typically 5% under the measured ones (in Carrier and Wei, arXiv:cond-mat/0403409), while its gaps are usually too narrow, and its spin splittings have had only one test against measurement (Sakano et al., arXiv:1205.3005)."}, "notes": ["The bands, and so the gap, were made self-consistent with spin–orbit coupling, with no atom moved.", "The crystal has an inversion, which with time reversal keeps every level twofold, so no band's spins are split.", "Coordinates of k are in the reciprocal axes of the conventional cell.", "The remaining notes are on the crystal's structure and ground state.", "Nearly all the compounds of Ra from which the hull is built are copies of like elements' compounds, so a missing competing phase is likelier than usual.", "The gap in r²SCAN is typically 20 to 30% too narrow, by our tests."], "structure": {"cell": {"a": 5.674, "b": 11.75, "c": 7.762}, "sites": [["Ra", "8f", 0, 0.1615, 0.0629], ["Si", "8f", 0, 0.0453, 0.6398], ["N", "8e", 0.25, 0.4133, 0.25], ["N", "8f", 0, 0.0998, 0.4264]], "relaxed_in": "r²SCAN", "starting_structure": "a guess, made by putting other elements into another crystal's structure, with its cell estimated from like compounds, by learned potentials and a fit to DFT's volumes"}, "values": {"r²SCAN_gap_without_the_coupling_eV": 3.24, "r²SCAN_gap_with_the_coupling_eV": 3.26, "valence_top_at": "zone-boundary point k = (0, 1, 0)", "conduction_bottom_at": "Γ", "valence_spin_splitting_meV": 0, "valence_spin_splitting_coefficient_α_eV_Å": 0, "conduction_spin_splitting_meV": 0, "conduction_spin_splitting_coefficient_α_eV_Å": 0}, "ground_state": {"method": "r²SCAN", "program": "dft", "energy_above_hull_meV_per_atom": 0, "magnetic_order": "none"}, "notes_on_the_results": {"notes": ["Without the coupling, neither edge is a threefold level that lies clear of the other bands, so no split-off energy is given."]}, "run_times": {"this_property": ["r²SCAN+SOC single point with band energies (16 atoms, 45 k-points, with a search for the band edges over many further k-points): 4.0 min on 16 vCPUs (Intel Xeon)."]}}